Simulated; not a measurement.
{"formula": "Ag2GeTe3", "space_group": "Cmc2_1", "property": "surface energy and band edges", "of": {"face": "(1 1 0)", "termination": "half a plane of Ag, with Te at 0.11 Å beneath it as cut"}, "method": {"name": "r²SCAN+rVV10 on a slab", "program": "dft"}, "notes": ["The cut leaves half of one plane on each side, and a face that ends in a whole plane can have very different values.", "The cut breaks 10.8 Ag–Te (2.75 to 2.77 Å) bonds per nm², for the two new faces together.", "The slab is bare and stoichiometric. A learned potential (PET-OMat) chose its cut and starting positions, from which r²SCAN+rVV10 relaxed it.", "The values leave out spin–orbit coupling.", "The remaining notes are on the crystal's structure and ground state.", "The ground state's two gaps alone don't show whether spin–orbit coupling has inverted the bands.", "r²SCAN+rVV10 puts Cu's and Ag's filled d levels too high, so such a compound's gap is typically 0.6 to 1.1 eV too narrow, and can close.", "With spin–orbit coupling a gap in r²SCAN+rVV10 is usually too narrow, unless the bands are inverted, so it needn't be nearer the real one than the gap without."], "caution": "Some of these results are doubtful; see the notes after them.", "values": {"surface_energy_J_per_m2": null, "ionisation_energy_eV": null, "electron_affinity_eV": null}, "structure": {"cell": {"a": 13.237, "b": 7.665, "c": 7.277}, "sites": [["Ag", "8b", 0.1619, 0.1603, 0], ["Ge", "4a", 0, 0.3379, 0.4751], ["Te", "4a", 0, 0.3388, 0.8473], ["Te", "8b", 0.1621, 0.1807, 0.3775]], "relaxed_in": "r²SCAN+rVV10", "starting_structure": "a calculated one from the Alexandria database", "slab": {"atoms": 24, "thickness_A": 13.3, "surface_cell": {"a": 7.28, "b": 7.65, "gamma": 90.0}}}, "ground_state": {"method": "r²SCAN+rVV10", "program": "dft", "energy_above_hull_meV_per_atom": 19, "magnetic_order": "none"}, "notes_on_the_results": {"notes": ["More than 3.5 Å below the face, neighbouring atoms move 0.5 Å against each other as the slab relaxes, so it may no longer be a piece of this crystal. So its figures are unreliable, and none is given as a value.", "The remaining notes are on the crystal's structure and ground state.", "Another structure of this formula, one from our own calculations in space group Cc, lies 6 meV per atom below the crystal."], "on_the_method": {"known_error": "None applies, since it gives no value."}}, "run_times": {"this_property": ["The learned potential PET-OMat, first guess at the structure, which DFT may not use (12 atoms): 8 s on 4 vCPUs (AMD EPYC).", "The learned potential PET-OMat, screening and relaxations of candidate slabs, 3 runs (at most 128 atoms): from 91 s (1 face) to 6.7 min (12 faces) on 16 vCPUs (AMD EPYC), summing to 9.8 min.", "r²SCAN+rVV10 relaxation in a fixed cell, 8 runs (cell with vacuum): from 33 s (24 atoms, 12 k-points, 6 steps) to 8.8 min (48 atoms, 15 k-points, 17 steps) on 16 vCPUs (AMD EPYC), summing to 22 min.", "r²SCAN+rVV10 single point, 15 runs: from 14 s (24 atoms, 9 k-points, cell with vacuum) to 6.9 min (72 atoms, 40 k-points, cell with vacuum) on 16 vCPUs (AMD EPYC), summing to 25 min.", "r²SCAN+rVV10 single point, 4 runs: from 32 s (24 atoms, 9 k-points, cell with vacuum) to 51 s (12 atoms, 96 k-points) on 4 vCPUs (AMD EPYC), summing to 2.5 min.", "r²SCAN+rVV10 single point with band energies, 2 runs (36 atoms, 16 k-points, bands at 16 k-points, cell with vacuum): 58 to 70 s each on 16 vCPUs (AMD EPYC).", "r²SCAN+rVV10 single point with band energies, 2 runs (12 atoms, bands at 1 k-point): 19 s (48 k-points) and 21 s (64 k-points) on 4 vCPUs (AMD EPYC).", "HSE06 single point with band energies (12 atoms, 48 k-points, bands at 4 k-points): 86 s on 16 vCPUs (AMD EPYC).", "HSE06 single point (12 atoms, 48 k-points): 3.3 min on 16 vCPUs (AMD EPYC).", "HSE06 single point, 2 runs (24 atoms, 9 k-points, cell with vacuum): 83 s to 1.7 min each on 16 vCPUs (AMD EPYC).", "Together these used 18 vCPU-hours.", "These runs were for 5 cuts of its faces together."]}}